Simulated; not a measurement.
{"formula": "Ca3Ni7Si2", "space_group": "R-3m", "property": "relaxed structure and formation energy", "method": {"name": "r²SCAN", "program": "dft", "known_error": "On alloys and other crystals with few anions or none in our tests, it missed measured formation enthalpies by 0.05 eV per atom and volumes by 1.5% on average. Its competing phases and elements may have used any of our builds. Put on one zero, their energies agreed within 0.13 meV per atom in nine of ten, but about one magnetic run in fifty ended in another state."}, "notes": ["A learned potential took the relaxation's first steps, and DFT finished it. No distortion of lower symmetry was looked for, except any that an order of spins or orbitals brings, so the crystal may be unstable against one.", "The hull is built from a list of measured and predicted phases of these elements, in the same method. Most of those were relaxed by a learned potential and then loosely by DFT, which in a few left the potential's cell as it was.", "In our tests the cohesive energies of 22 transition metals missed by 0.4 eV per atom on average, and a compound carries its elements' errors in proportion.", "The states at the Fermi level are averaged over about 0.1 eV.", "A label such as Ca1 counts that element's sites, in the structure's order.", "The formation energy is relative to fcc Ca, ferromagnetic fcc Ni and diamond Si.", "Our list of phases has no other structure of this formula, so none was compared."], "values": {"formation_energy_eV_per_atom": -0.382, "energy_above_hull_meV_per_atom": 21, "cohesive_energy_eV_per_atom": 4.39, "band_gap_eV": 0.0, "states_at_fermi_level_per_eV_per_atom": 0.46, "unenhanced_sommerfeld_coefficient_mJ_per_K2_per_mol_of_atoms": 1.09, "density_g_per_cm3": 5.57, "volume_Å3_per_atom": 14.59, "magnetic_order": "none", "dimensions_of_bonding": 3, "is_polar": false, "nearest_neighbours_Å": {"Ni–Si": 2.27, "Ni–Ni": 2.51, "Ca–Si": 2.98, "Ca–Ni": 2.99}, "neighbours": {"Ca1": "6 Si at 2.98 Å, 12 Ni at 3.11 Å and 2 Ca at 3.23 Å", "Ca2": "12 Ni (6 at 2.99, 3 at 3.03 and 3 at 3.04 Å) and 4 Ca (3 at 3.19 and 1 at 3.23 Å)", "Ni1": "6 Ni at 2.52 Å and 6 Ca at 3.04 Å [icosahedron]", "Ni2": "2 Si at 2.27 and 2.30 Å, 5 Ni (2 at 2.51, 1 at 2.52 and 2 at 2.65 Å) and 5 Ca (2 at 2.99, 1 at 3.03 and 2 at 3.11 Å)", "Si": "6 Ni (3 at 2.27 and 3 at 2.30 Å), 3 Ca at 2.98 Å and 3 Si at 2.98 Å"}, "lowest_mixture_of_other_formulas": [{"formula": "CaNi2Si", "space_group": "P6_3/mmc", "share_of_atoms": 0.6, "formation_energy_eV_per_atom": -0.546, "structure_is_from": "the Materials Project"}, {"formula": "Ca5Ni13", "space_group": "R-3m", "share_of_atoms": 0.3, "formation_energy_eV_per_atom": -0.118, "structure_is_from": "our own calculations"}, {"formula": "CaNi4Si", "space_group": "Cmmm", "share_of_atoms": 0.1, "formation_energy_eV_per_atom": -0.399, "structure_is_from": "our own calculations"}], "energy_above_that_mixture_meV_per_atom": 21}, "structure": {"cell": {"a": 5.166, "c": 22.722}, "sites": [["Ca", "3a", 0, 0, 0], ["Ca", "6c", 0, 0, 0.142], ["Ni", "3b", 0, 0, 0.5], ["Ni", "18h", 0.1621, 0.8379, 0.4095], ["Si", "6c", 0, 0, 0.3309]], "relaxed_in": "r²SCAN", "before_relaxation": {"source": "a calculated one from the Alexandria database", "space_group": "R-3m", "cell": {"a": 5.22, "c": 22.919}, "sites": [["Ca", "3a", 0, 0, 0], ["Ca", "6c", 0, 0, 0.1418], ["Ni", "3b", 0, 0, 0.5], ["Ni", "18h", 0.1628, 0.8372, 0.4094], ["Si", "6c", 0, 0, 0.3313]]}}, "notes_on_the_results": {"notes": ["The relaxed crystal is itself among the listed phases, one from Alexandria.", "No lower state came from starting with parallel or opposed spins."]}, "run_times": {"relaxation_and_ground_state": ["The learned potential PET-OMat, first guess at the structure, which DFT may not use (12 atoms): 9 s on 4 vCPUs (Intel Xeon).", "r²SCAN single point, 7 runs (12 atoms): from 8 s (256 k-points, light settings) to 26 s (500 k-points) on 4 vCPUs (Intel Xeon), summing to 1.9 min.", "r²SCAN single point, 3 runs (24 atoms, spin-polarised, light settings): from 18 s (98 k-points) to 41 s (128 k-points) on 16 vCPUs (Intel Xeon), summing to 93 s.", "r²SCAN relaxation (12 atoms, 196 k-points, 5 steps): 6 s on 16 vCPUs (AMD EPYC).", "r²SCAN single point with band energies (12 atoms, 256 k-points, bands at 150 k-points): 26 s on 16 vCPUs (Intel Xeon).", "Together these used 42 vCPU-minutes."]}}